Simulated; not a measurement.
{"fragment": "Pt(CH2CHCH2)2", "formula": "PtC6H10", "face": "Pt(111)", "about": "Part of a network of reactions for the thermal atomic layer deposition of Pt on itself. The slab was cut from the crystal at rev-vdW-DF2's lattice (a = 3.954 Å), and is 6.8 Å thick, with its lowest 50% of atoms held. In rev-vdW-DF2's tests of this slab with Cl, CO and an adatom, a finer k-mesh than the energies' moved an energy of adsorption by up to 0.02 eV (1.5%), a wider cell (where the site was the same) by 0.03 eV (1.7%), and more held layers by 0.04 eV (2.7%), where the percentages are of those energies' mean size.", "method": "Plane-wave PAW DFT. rev-vdW-DF2 made the structures and vibrations, from starts that learned potentials proposed, and r²SCAN+rVV10, optB88-vdW and RPBE are single points on those structures. optB88-vdW is close kin to rev-vdW-DF2, so their agreement shows little, and RPBE has no dispersion, so it binds large fragments too weakly. A star marks what is adsorbed. Each fragment is alone in its cell on a clean face, where a film that grows is crowded and rough. Energies are electronic, with no zero-point energy unless they say so. The slab is Pt76, with its lowest 38 atoms held, in a cell of 1.29 nm² by 25 Å, with a dipole correction. Its k-mesh is 2×2 shifted for structures and 3×3 shifted for energies, which are extrapolated from a Gaussian smearing of 0.2 eV. Each energy had a search for lower electronic states. rev-vdW-DF2's also tested for a magnet, and the other methods have spin only where it found one. Free molecules and solids were relaxed in rev-vdW-DF2 too, in cells and meshes of their own, and each method has one cutoff for them and the slab. Atoms count as bonded within 1.22 times the sum of their covalent radii plus 0.1 Å, and hollows of different stacking aren't told apart. Wavenumbers are with the slab held still, so by the reduced mass the stretch of a bond to one of its atoms is too low, by up to about half where that atom is much the lighter.", "search": "The learned potential PET-MAD relaxed 112 starts, which were made by bringing the free molecule down onto the face, and as that could put its centre on the slab, 72 more that were docked. It then tried 96 changes to the lowest. Another learned potential relaxed 144 more starts. DFT relaxed 4 of the proposed structures.", "known_errors": ["Against 9 binding energies of H, O and small molecules on Ru, Rh and Ir, derived from measurements, the mean absolute error was 0.33 eV (29% of the mean size) in rev-vdW-DF2, 0.49 (43%) in r²SCAN+rVV10, 0.33 (29%) in optB88-vdW and 0.29 (25%) in RPBE. In rev-vdW-DF2, all of them were too strong. RPBE's error is mostly that of NH₃ and two alkanes, which it binds too weakly or not at all. In rev-vdW-DF2, 7 differences between them of over 0.2 eV (0.61 on average) were 25% off, and 100% had the right sign. So rev-vdW-DF2 missed our pass mark (0.2 eV and 25%, with differences under 50% off and 85% right in sign). Trends between faces are barely tested. No measured case had a halogen, a precursor or a large ligand, or was on Mo or a compound.", "In all 26 whole reactions that were checked against tabulated enthalpies (of metal halides, carbonyls and RuO₄), all four methods put the way from the gaseous precursor to the film too far uphill, by a mean 1.6 to 1.9 eV a molecule (47% to 57% of the mean size). Their spread doesn't show this error, and how it's shared among the steps is unknown.", "A random 75 early fragments were searched again, about three times as hard and from another seed. In rev-vdW-DF2 that found a state over 0.1 eV lower (3% of a mean formation energy) in 6 of them, by at most 0.8 eV. The larger ones among them had had about 50 to 65 starts on PET-MAD, where later ones have 112."], "adsorption_energy_eV": {"reaction": "Pt(CH2CHCH2)2(g) → Pt(CH2CHCH2)2*", "rev-vdW-DF2": -3.27, "r²SCAN+rVV10": -3.84, "optB88-vdW": -3.29, "RPBE": -1.2, "range": "2.64 eV, 91% of their mean size (0.57 eV without RPBE)", "signs": "agree"}, "formation_energy_eV": {"reaction": "Pt(solid) + 6 CH4(g) → Pt(CH2CHCH2)2* + 7 H2(g)", "rev-vdW-DF2": 4.33, "r²SCAN+rVV10": 4.53, "optB88-vdW": 4.27, "RPBE": 6.58, "range": "2.31 eV, 47% of their mean size (0.26 eV without RPBE)", "signs": "agree"}, "desorption": {"about": "Whole, by detailed balance with an ideal gas, assuming that every collision sticks with no barrier, on 15 sites a nm². It may react sooner. The adsorbate's atoms vibrate harmonically on a rigid slab, with imaginary modes and those under 50 cm⁻¹ raised to that, which understates the entropy of what is loosely bound.", "°C": [200, 300, 400], "rev-vdW-DF2_zero_point_change_on_adsorbing_eV": 0.0, "free_energy_of_adsorption_at_10_Pa_eV": {"rev-vdW-DF2": [-1.8, -1.5, -1.2], "r²SCAN+rVV10": [-2.38, -2.07, -1.77], "optB88-vdW": [-1.83, -1.53, -1.23], "RPBE": [0.26, 0.56, 0.86]}, "log10_rate_constant_per_s": {"rev-vdW-DF2": [-15.5, -9.6, -5.4], "r²SCAN+rVV10": [-21.6, -14.6, -9.7], "optB88-vdW": [-15.8, -9.8, -5.6], "RPBE": [6.5, 8.6, 10.1], "range": [28.1, 23.2, 19.8], "range_without_RPBE": [6.1, 5.0, 4.3]}}, "in_rev-vdW-DF2": {"bonded": "Pt to 3 Pt; C to 1 Pt (×3)", "bonds_to_the_slab_Å": {"Pt1–Pt(s)": [2.6, 2.62, 2.71], "C7–Pt(s)": [2.1], "C13–Pt(s)": [2.13], "C15–Pt(s)": [2.1]}, "own_bonds_Å": {"Pt1–C2": 2.13, "Pt1–C5": 2.21, "C2–C5": 1.42, "C5–C7": 1.48, "Pt1–C10": 2.09, "C10–C13": 1.5, "C13–C15": 1.5}, "bader_charge_e": 0.24, "bader_charges_e": {"Pt1": 0.21, "C2": -0.08, "C5": -0.03, "C7": -0.05, "C10": -0.06, "C13": -0.04, "C15": -0.06}, "work_function_eV": {"clean": 5.95, "with_it": 4.81}, "d_band_centre_of_the_bonded_atoms_when_clean_eV": -2.18, "largest_move_of_a_slab_atom_Å": 0.21, "wavenumbers_cm-1": "68 78 114 122 139 156 172 212 257 326 381 392 406 440 523 543 568 704 710 745 768 830 886 916 938 955 1001 1014 1024 1050 1064 1088 1148 1173 1193 1265 1349 1378 1392 1402 1454 2903 2909 2933 2951 2985 3000 3007 3024 3033 3093", "poses_and_their_eV_above_it_on_the_structures_mesh": [["Pt to 3 Pt; C to 1 Pt (×3)", 0.0], ["Pt to 3 Pt; C to 1 Pt (×3)", 0.02], ["Pt to 3 Pt; C to 1 Pt (×2)", 0.05], ["Pt to 3 Pt; C to 1 Pt (×2)", 0.36]], "structure_Å": "Pt1 0.00 0.00 2.04; C2 1.00 -0.59 3.82; H3 0.33 -0.50 4.68; H4 1.95 -0.04 3.90; C5 0.95 -1.75 3.00; H6 0.13 -2.46 3.16; C7 2.14 -2.30 2.31; H8 2.29 -3.36 2.60; H9 3.04 -1.71 2.51; C10 -1.86 -0.14 2.98; H11 -2.14 0.91 3.17; H12 -1.69 -0.66 3.94; C13 -2.94 -0.85 2.21; H14 -3.94 -0.48 2.51; C15 -2.88 -2.34 2.17; H16 -1.96 -2.76 2.62; H17 -3.78 -2.83 2.56; Pt(s) -0.53 -1.45 -0.08; Pt(s) -0.86 1.45 0.05; Pt(s) 1.76 0.34 0.01; Pt(s) 2.05 -2.46 0.21; Pt(s) -3.08 -0.26 0.17; Pt(s) -2.81 -3.01 0.18"}, "run_times": ["a search for a fragment's poses with the learned potential PET-MAD (93 atoms): 1,245 s on 16 vCPUs (AMD EPYC).", "relaxations with a learned potential, and not DFT (93 atoms): 31 s on one shared H100.", "rev-vdW-DF2 relaxation of a slab, 5 runs (76 to 93 atoms): 85 to 481 s each on 16 vCPUs (AMD EPYC, Intel Xeon).", "rev-vdW-DF2 single point on a slab, with a search for lower electronic states, 4 runs (76 to 93 atoms): 26 to 482 s each on 16 vCPUs (AMD EPYC).", "r²SCAN+rVV10 single point on a slab, with a search for lower electronic states, 2 runs (76 to 93 atoms): 201 to 513 s each on 16 vCPUs (AMD EPYC, Intel Xeon).", "optB88-vdW single point on a slab, with a search for lower electronic states, 2 runs (76 to 93 atoms): 106 to 194 s each on 16 vCPUs (AMD EPYC, Intel Xeon).", "RPBE single point on a slab, with a search for lower electronic states, 2 runs (76 to 93 atoms): 71 to 88 s each on 16 vCPUs (AMD EPYC, Intel Xeon).", "rev-vdW-DF2 force constants of an adsorbate by finite differences in the DFT code, 3 runs (93 atoms): 670 to 877 s each on 16 vCPUs (AMD EPYC)."]}